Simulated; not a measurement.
{"formula": "AgInW2O8", "space_group": "P2/c", "property": "point defect", "of": {"defect": "Ag on In's site"}, "method": {"name": "HSE06 supercell at one k-point, with the atoms held where r²SCAN left them after a search in PBEsol, and corrected for its size", "program": "VASP 6.6.1, with our DFT code for the band gap and the permittivities, and pydefect 0.10.1 for the correction", "known_error": "This sort of defect wasn't checked systematically, but donors' levels deeper than 0.1 eV were 0.3 eV from measured ones on average, and anion vacancies' 0.5 eV; it binds localised holes less deeply than our study in r²SCAN, by up to 2 eV in the widest gaps."}, "notes": ["Charges from 0 to −4 were calculated, in a supercell of 96 atoms whose images lie 11.6 Å apart. There, at one mean-value k-point, away from Γ, VASP relaxed 15 defect structures with PBEsol, and then, with r²SCAN, the best at each charge that the defect held. A relaxation stops, often at its first step in the second functional, once it is predicted to gain under 4 meV more in the first or 8 meV in the second, and that gain is counted. One that runs out of steps may have up to 50 meV left. The size correction (after Kumagai and Oba) uses a static permittivity of 11.0 to 17.4 by axis.", "Where Ag has a partly filled d or f shell, its levels are less sure, since its structures and spins come from semilocal functionals, and a hybrid too can misplace such a shell.", "Each charge's spin was chosen at a k-point that splits degenerate levels, and in PBEsol unless another came close there, so a higher one may be the true one. Only the nearest neighbours are listed, so longer bonds may be left out.", "In such a compound of W, HSE06's gap may be too wide as well as too narrow, and the levels' depths err with it.", "The remaining notes are on the crystal's structure and ground state.", "r²SCAN puts Cu's and Ag's filled d levels too high, so such a compound's gap is typically 0.8 to 1.5 eV too narrow, and can close."], "caution": "Some of these results are doubtful; see the notes after them.", "values": {"host_band_gap_eV": 3.52, "stable_charges": [0, -1, -2], "further_charges_may_be_stable": true, "transition_levels": [{"charges": "0/-1", "above_valence_band_eV": null, "below_conduction_band_eV": null}, {"charges": "-1/-2", "above_valence_band_eV": 1.13, "below_conduction_band_eV": 2.39}]}, "structure": {"cell": {"a": 10.271, "b": 5.84, "c": 5.039, "beta": 90.84}, "sites": [["Ag", "2e", 0, 0.186, 0.25], ["In", "2f", 0.5, 0.1858, 0.25], ["W", "4g", 0.2597, 0.3223, 0.7549], ["O", "4g", 0.1476, 0.1319, 0.6197], ["O", "4g", 0.1714, 0.4051, 0.0622], ["O", "4g", 0.369, 0.3961, 0.4514], ["O", "4g", 0.3847, 0.1234, 0.8963]], "relaxed_in": "r²SCAN", "starting_structure": "a calculated one from the Materials Project"}, "ground_state": {"method": "r²SCAN", "program": "our DFT code", "energy_above_hull_meV_per_atom": 0, "magnetic_order": "none"}, "notes_on_the_results": {"notes": ["VASP then ran HSE06 on two of the defect's structures and on the perfect cell, with the atoms held. Those are the states that were stable in r²SCAN or might become so, with any other spin that lay lowest in PBEsol but that neither of the two could hold, and the hybrid hasn't tested any other charge. The valence-band top is the perfect cell's highest level, moved by r²SCAN's step from its k-point to the true top, and the gap of 3.5 eV is HSE06's by our DFT code. These values leave out spin–orbit coupling, which narrows the ground state's gap by 0.08 eV.", "As the Fermi level rises through the gap, the defect's charge goes from 0 to −1, then −2. (0/−1) isn't settled: at a charge of 0, a further hole may well be held like the one before it, but this method can't show by how much. (−1/−2) lies 1.13 eV above the valence-band top and 2.39 eV below the conduction-band bottom. It isn't known whether the defect can turn positive.", "Counting from the valence-band top, the study from r²SCAN's energies, in the same gap, has (0/−1) not settled; (−1/−2) at 1.25 eV. That study's energy at a charge of −1 isn't plain r²SCAN's, whose self-interaction tends to spread a carrier. The trapped hole's energy is taken from its orbital, as calculated in the same structure without that carrier.", "At a charge of −2, it has 6 O at 2.21 to 2.46 Å, where In had 6 O at 2.09 to 2.29 Å. At a charge of −1, with one unpaired electron and 48% of the atoms' spin on one Ag, it has 6 O at 2.14 to 2.39 Å, where In had 6 O at 2.09 to 2.29 Å.", "With self-interaction taken out, the study in r²SCAN traps a hole 1.25 eV from the valence-band top, at a charge of −1. Methods can differ by half an eV or more on such a carrier, even on one structure.", "Another form of this crystal is 3 meV per atom lower, so this one may be unstable to a distortion that this supercell can't hold."]}, "run_times": {"this_property": ["Our DFT code, r²SCAN single point (24 atoms, 36 k-points): 15 s on 4 vCPUs (AMD EPYC).", "Our DFT code, HSE06 single point with band energies (24 atoms, 36 k-points, bands at 6 k-points): 3.8 min on 16 vCPUs (AMD EPYC).", "Our DFT code, r²SCAN single point with band energies (24 atoms, 64 k-points, bands at 4 k-points): 21 s on 4 vCPUs (AMD EPYC).", "Our DFT code, r²SCAN DFPT Γ-point phonons, permittivity and Born charges with their ground state (24 atoms, 48 k-points, further k-points of its own for the field's response): 87 s on 16 vCPUs (AMD EPYC).", "pydefect, finite-size charge corrections, 23 runs: 2 to 5 s each on 4 vCPUs, summing to 66 s.", "Its runs, timed or not, include those on the perfect crystal, and the semilocal search for the defect's structures."]}}